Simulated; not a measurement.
{"material": "amorphous Si₀.₇Mg₀.₃O₁.₇ on monolayer MoS₂", "family": "amorphous insulators on monolayer channels", "design": {"channel": "MoS2", "host": "Si", "guest": "Mg", "share": 0.3, "nitrogen": 0}, "what": "one periodic stack of amorphous Si₀.₇Mg₀.₃O₁.₇ and monolayer MoS₂, with two interfaces", "formula": "Mg15Mo12H8O89S24Si35", "method": "A stack is periodic, with one perfect trigonal prismatic sheet of 12 formula units between the two faces of a film of the insulator. The film was melted and quenched alone by the learned potential PET-MAD, with every mass set to 25 u, and four hydrogens on each face, which extra anions balance (two H₂O in an oxide). Restraints kept it within 21 Å, the anions apart, and each hydrogen on an anion near its face. That potential, with D3's dispersion, laid the sheet on the film and set the stack's height. Then r²SCAN+rVV10 relaxed its atoms for up to about eight steps at Γ, and r²SCAN at one other k-point lined up the sheet and the film's middle by the potentials at their atoms. The insulator's edges are medians over 6 cells of the glass alone, which PET-MAD quenched and r²SCAN relaxed. They are from PBE0 with 1/ε∞ of exact exchange, in one snapshot of PET-MAD's zero-point and 300 K vibrations. The sheet is cut from the 2H crystal, as r²SCAN+rVV10 relaxes that. Its edges are the free sheet's in HSE06, each moved as spin–orbit coupling moves r²SCAN's. The code is our DFT code, but for the crystal, the spin–orbit shifts and the glass's ε∞, which are VASP's.", "check_against_measurements": {"summary": "This method failed its check, against 20 barriers for holes by photoemission on MoS₂ and WS₂ of one or more layers. A change of insulator was 1.31 eV off (root mean square), where 0.5 was allowed and predicting no change gives 1.28. The values were 1.0 eV off, and the worst, one each of TiO₂ and ZnO, 2.5 eV. Three changes of channel on silica were 0.95 eV off, against 0.57. Six conduction edges by internal photoemission were from 0.4 eV too low to 1.4 eV too high. These figures are from before hydrogen was tethered to the anions in the melt. The channel's gap, which the barrier for electrons subtracts, is unchecked, as are the density, the permittivity and the bonds.", "properties": {}}, "caveats": ["The barriers rest on the dipoles of the film's faces, which the potential and the assumed amount of hydrogen set, and the standard errors leave that out. The potential feels no long-range field, and nothing keeps a film unpolarised. So a stack's barriers are for the film's middle, between faces whose own can differ by 2 eV. An insulator that is grown on a sheet may meet it quite differently, and its screening of the sheet's gap isn't included.", "A stack has a gap if r²SCAN gives it over 0.3 eV at its one k-point. The others are averaged in, and the mean is unsound if they are the majority.", "By our own rule, a cell is partly crystallised if its cations' strongest Bragg peak is over half a perfect crystal's. Glassy ones have 0.15 to 0.4 of it, and some lie between.", "The hybrid's gaps of these glasses can miss those of real films by about 2 eV either way. Silica's is 9.9 eV against a measured 8.9 (Afanas'ev and Stesmans, 2000).", "The quick quench leaves defects in some films, such as molecules of water, or silicon with under four anions."], "against_photoemission": "This very pair wasn't compared. In the check's SiO₂ on monolayer MoS₂, the insulator's conduction edge over the channel's valence edge is 1.41 eV above one group's measured value. In the check's SiO₂ on multilayer MoS₂, the insulator's conduction edge over the channel's valence edge is 0.97 eV above one group's measured value. This design may miss by another amount.", "this_stack": {"electron_barrier_ev": 3.47, "hole_barrier_ev": 2.885, "r2scan_gap_at_one_k_point_ev": 2.088}, "mean_of_all_stacks": {"electron_barrier_ev": 2.945, "hole_barrier_ev": 3.411, "percent_with_a_gap": 100.0}, "partly_crystallised": false, "strongest_bragg_peak_of_the_cations": 0.155, "closest_pair_across_without_hydrogen": {"atoms": "S–O", "angstrom": 2.71}, "hydrogens_on_no_anion": 0, "oxygens_with_two_or_more_hydrogens": 1, "silicons_with_under_four_anions": 0, "quench_ps": 14.4, "structure_from_learned_potential": {"lattice_angstrom": [[11.0, 0.0, 0.0], [-5.5, 9.526, 0.0], [0.0, 0.0, 26.693]], "sites_fractional": [["Mo", 0.1825, 0.69, 0.044], ["S", 0.8475, 0.3569, 0.9858], ["S", 0.8493, 0.3577, 0.1022], ["Mo", 0.3479, 0.023, 0.0431], ["S", 0.0148, 0.6882, 0.9865], ["S", 0.0151, 0.6912, 0.1019], ["Mo", 0.1807, 0.1909, 0.0423], ["S", 0.8462, 0.8565, 0.9855], ["S", 0.8481, 0.8575, 0.1019], ["Mo", 0.3478, 0.5244, 0.0433], ["S", 0.0135, 0.1912, 0.9847], ["S", 0.0162, 0.1917, 0.1014], ["Mo", 0.5146, 0.8565, 0.0441], ["S", 0.1821, 0.5247, 0.9851], ["S", 0.1817, 0.5238, 0.1018], ["Mo", 0.5153, 0.3588, 0.0441], ["S", 0.1802, 0.022, 0.9842], ["S", 0.1806, 0.0244, 0.1007], ["Mo", 0.6809, 0.6904, 0.0439], ["S", 0.3499, 0.359, 0.9849], ["S", 0.3464, 0.3568, 0.101], ["Mo", 0.8488, 0.0242, 0.0437], ["S", 0.515, 0.691, 0.9855], ["S", 0.5139, 0.6895, 0.1022], ["Mo", 0.6822, 0.1906, 0.0443], ["S", 0.3484, 0.8558, 0.9857], ["S", 0.3479, 0.8579, 0.1022], ["Mo", 0.8476, 0.5231, 0.0442], ["S", 0.5161, 0.1934, 0.9869], ["S", 0.5137, 0.1905, 0.1019], ["Mo", 0.0133, 0.8562, 0.0432], ["S", 0.6821, 0.5246, 0.9857], ["S", 0.6822, 0.5252, 0.1024], ["Mo", 0.0155, 0.3581, 0.0434], ["S", 0.6823, 0.0235, 0.9863], ["S", 0.6829, 0.0236, 0.1022], ["O", 0.6618, 0.9258, 0.3705], ["Si", 0.7109, 0.4121, 0.695], ["O", 0.0564, 0.0692, 0.8352], ["O", 0.5517, 0.699, 0.4237], ["Mg", 0.3361, 0.398, 0.6168], ["O", 0.2639, 0.628, 0.3144], ["Si", 0.514, 0.878, 0.7482], ["O", 0.871, 0.4823, 0.6757], ["O", 0.8283, 0.9223, 0.296], ["O", 0.2055, 0.5935, 0.8241], ["O", 0.113, 0.5211, 0.6354], ["O", 0.3642, 0.7844, 0.2308], ["O", 0.5245, 0.0548, 0.9038], ["Si", 0.1904, 0.3661, 0.2459], ["Si", 0.8302, 0.6384, 0.5418], ["Si", 0.3338, 0.3479, 0.737], ["O", 0.1779, 0.8858, 0.5289], ["Si", 0.424, 0.1982, 0.6583], ["Mg", 0.6356, 0.7637, 0.7966], ["O", 0.5452, 0.852, 0.5653], ["O", 0.2187, 0.5146, 0.2227], ["O", 0.9385, 0.5864, 0.5357], ["Si", 0.6463, 0.4927, 0.7877], ["O", 0.0957, 0.5136, 0.7301], ["O", 0.0577, 0.3846, 0.3477], ["O", 0.3649, 0.2282, 0.709], ["O", 0.297, 0.9374, 0.8509], ["O", 0.0558, 0.6875, 0.4296], ["O", 0.0612, 0.9969, 0.4669], ["Si", 0.9456, 0.957, 0.4233], ["Si", 0.3211, 0.537, 0.8263], ["Mg", 0.3119, 0.07, 0.5715], ["Si", 0.0806, 0.0441, 0.7766], ["Si", 0.7428, 0.231, 0.5797], ["Mg", 0.3375, 0.6041, 0.7108], ["O", 0.631, 0.3135, 0.4637], ["O", 0.5942, 0.6969, 0.6328], ["O", 0.5268, 0.3895, 0.2069], ["O", 0.2926, 0.7078, 0.5069], ["Si", 0.6591, 0.4708, 0.4513], ["O", 0.4096, 0.9943, 0.2885], ["Si", 0.3809, 0.2629, 0.2282], ["O", 0.5949, 0.2704, 0.669], ["O", 0.6347, 0.958, 0.7906], ["O", 0.5409, 0.9865, 0.7012], ["O", 0.2711, 0.4, 0.2994], ["Si", 0.2273, 0.479, 0.3408], ["O", 0.786, 0.2128, 0.7159], ["Si", 0.0554, 0.511, 0.7908], ["O", 0.3518, 0.0338, 0.6421], ["O", 0.3316, 0.0991, 0.2117], ["O", 0.761, 0.9796, 0.6739], ["O", 0.7426, 0.6607, 0.7812], ["Si", 0.0651, 0.4048, 0.5917], ["O", 0.3906, 0.261, 0.6081], ["O", 0.6737, 0.113, 0.6212], ["O", 0.3662, 0.1768, 0.8772], ["Si", 0.4803, 0.7328, 0.6078], ["O", 0.0004, 0.7926, 0.8784], ["Si", 0.0276, 0.1157, 0.5935], ["O", 0.8868, 0.4073, 0.2857], ["Si", 0.2929, 0.5697, 0.5242], ["O", 0.1285, 0.4617, 0.5369], ["O", 0.714, 0.1575, 0.5228], ["O", 0.9876, 0.0655, 0.3791], ["Si", 0.4835, 0.9398, 0.2489], ["Si", 0.0411, 0.5637, 0.6809], ["Mg", 0.9491, 0.7355, 0.7422], ["O", 0.7788, 0.5416, 0.4095], ["Mg", 0.2109, 0.8088, 0.7979], ["O", 0.901, 0.3311, 0.5925], ["O", 0.9244, 0.8157, 0.3916], ["O", 0.5489, 0.0436, 0.2012], ["O", 0.5267, 0.7404, 0.7363], ["Mg", 0.4217, 0.3632, 0.858], ["O", 0.5774, 0.9284, 0.4663], ["O", 0.2544, 0.2921, 0.2115], ["O", 0.1811, 0.2137, 0.7625], ["O", 0.7964, 0.9177, 0.4522], ["O", 0.3116, 0.4966, 0.3909], ["Si", 0.9408, 0.5744, 0.2812], ["O", 0.1503, 0.9602, 0.291], ["O", 0.2598, 0.3947, 0.8609], ["O", 0.3757, 0.5764, 0.5775], ["O", 0.38, 0.2249, 0.2879], ["O", 0.6992, 0.5666, 0.5016], ["Mg", 0.3137, 0.8651, 0.6784], ["O", 0.4803, 0.6406, 0.8403], ["O", 0.7659, 0.6193, 0.5978], ["Si", 0.9437, 0.3037, 0.3033], ["O", 0.0201, 0.0525, 0.6494], ["O", 0.609, 0.928, 0.2751], ["O", 0.344, 0.8167, 0.7504], ["Mg", 0.0905, 0.2668, 0.8228], ["O", 0.8274, 0.593, 0.2467], ["Si", 0.0626, 0.9322, 0.521], ["O", 0.7147, 0.4127, 0.7567], ["O", 0.4751, 0.4068, 0.7791], ["O", 0.659, 0.527, 0.6843], ["O", 0.6369, 0.4596, 0.8498], ["Si", 0.7293, 0.9884, 0.3173], ["O", 0.9354, 0.992, 0.7442], ["Si", 0.4338, 0.5376, 0.4314], ["Si", 0.6004, 0.2173, 0.5119], ["O", 0.2922, 0.4682, 0.7696], ["Mg", 0.7241, 0.9758, 0.524], ["Si", 0.6986, 0.0865, 0.679], ["O", 0.0091, 0.6316, 0.7943], ["O", 0.904, 0.8109, 0.5335], ["Si", 0.2356, 0.6477, 0.2554], ["Si", 0.6398, 0.8673, 0.4269], ["O", 0.121, 0.2911, 0.603], ["Si", 0.9345, 0.6687, 0.3943], ["O", 0.5537, 0.1635, 0.8144], ["O", 0.0956, 0.7281, 0.6874], ["Mg", 0.7201, 0.1803, 0.7846], ["Mg", 0.4348, 0.9001, 0.514], ["O", 0.8118, 0.1561, 0.3193], ["Si", 0.7135, 0.6603, 0.6471], ["O", 0.8432, 0.7906, 0.6792], ["O", 0.1254, 0.0687, 0.5609], ["Mg", 0.1062, 0.6909, 0.4978], ["O", 0.3789, 0.7386, 0.6495], ["Mg", 0.0041, 0.949, 0.3285], ["O", 0.1124, 0.9172, 0.7699], ["Si", 0.4429, 0.087, 0.8578], ["O", 0.6551, 0.3094, 0.5645], ["O", 0.8866, 0.0675, 0.5653], ["O", 0.3559, 0.5057, 0.4851], ["Si", 0.3059, 0.0545, 0.2741], ["O", 0.9513, 0.6443, 0.3348], ["Mg", 0.1693, 0.0053, 0.8746], ["O", 0.0226, 0.2716, 0.2571], ["O", 0.9649, 0.3492, 0.8095], ["Si", 0.8897, 0.9582, 0.686], ["O", 0.3404, 0.4359, 0.6861], ["O", 0.4468, 0.0854, 0.5189], ["O", 0.0905, 0.6513, 0.2519], ["O", 0.5113, 0.4468, 0.4289], ["H", 0.8546, 0.6138, 0.2121], ["H", 0.7855, 0.8634, 0.2672], ["H", 0.4881, 0.0797, 0.1911], ["H", 0.6104, 0.4248, 0.2272], ["H", 0.0024, 0.7449, 0.9088], ["H", 0.6247, 0.1122, 0.9021], ["H", 0.708, 0.533, 0.87], ["H", 0.9901, 0.7284, 0.8509]]}, "structure_after_r2scan": {"lattice_angstrom": [[11.0, 0.0, 0.0], [-5.5, 9.526, 0.0], [0.0, 0.0, 26.693]], "sites_fractional": [["Mo", 0.1955, 0.699, 0.042], ["S", 0.8601, 0.3652, 0.9831], ["S", 0.8618, 0.3652, 0.1004], ["Mo", 0.361, 0.0323, 0.0409], ["S", 0.0276, 0.6968, 0.9843], ["S", 0.0277, 0.6991, 0.1004], ["Mo", 0.1945, 0.1995, 0.04], ["S", 0.8601, 0.8655, 0.9829], ["S", 0.8613, 0.8661, 0.1003], ["Mo", 0.3613, 0.5329, 0.0409], ["S", 0.0269, 0.1995, 0.9821], ["S", 0.0298, 0.1999, 0.0994], ["Mo", 0.5277, 0.8661, 0.0415], ["S", 0.1948, 0.5332, 0.9825], ["S", 0.1949, 0.5318, 0.0998], ["Mo", 0.5281, 0.3668, 0.0421], ["S", 0.1922, 0.0297, 0.9818], ["S", 0.1938, 0.0331, 0.0988], ["Mo", 0.6944, 0.6996, 0.0417], ["S", 0.3638, 0.3676, 0.9823], ["S", 0.3595, 0.3653, 0.0991], ["Mo", 0.8619, 0.0328, 0.0415], ["S", 0.5284, 0.7001, 0.9828], ["S", 0.5269, 0.6989, 0.1], ["Mo", 0.6944, 0.199, 0.042], ["S", 0.3605, 0.8645, 0.983], ["S", 0.3614, 0.8667, 0.1001], ["Mo", 0.8604, 0.5312, 0.0421], ["S", 0.529, 0.2023, 0.9842], ["S", 0.5267, 0.1987, 0.1001], ["Mo", 0.0265, 0.8651, 0.0414], ["S", 0.6948, 0.5328, 0.9833], ["S", 0.6948, 0.5333, 0.1006], ["Mo", 0.0282, 0.3661, 0.0411], ["S", 0.6954, 0.0328, 0.9835], ["S", 0.6953, 0.0321, 0.1001], ["O", 0.6583, 0.9215, 0.3706], ["Si", 0.708, 0.4101, 0.6961], ["O", 0.052, 0.0667, 0.8355], ["O", 0.5502, 0.6965, 0.425], ["Mg", 0.3335, 0.3962, 0.6183], ["O", 0.2614, 0.6265, 0.3144], ["Si", 0.5103, 0.8759, 0.7502], ["O", 0.8686, 0.4807, 0.6772], ["O", 0.8268, 0.925, 0.296], ["O", 0.2007, 0.59, 0.8254], ["O", 0.11, 0.5184, 0.6359], ["O", 0.3624, 0.7822, 0.2307], ["O", 0.524, 0.0525, 0.9031], ["Si", 0.1863, 0.3645, 0.2458], ["Si", 0.8273, 0.6359, 0.5426], ["Si", 0.3314, 0.3453, 0.7384], ["O", 0.1754, 0.8838, 0.5291], ["Si", 0.422, 0.1963, 0.6595], ["Mg", 0.6306, 0.7595, 0.7987], ["O", 0.541, 0.8486, 0.566], ["O", 0.2119, 0.5123, 0.223], ["O", 0.9353, 0.5835, 0.5361], ["Si", 0.6426, 0.4888, 0.789], ["O", 0.095, 0.5135, 0.7308], ["O", 0.0565, 0.3824, 0.3483], ["O", 0.364, 0.2263, 0.7104], ["O", 0.2936, 0.9389, 0.8508], ["O", 0.0526, 0.6866, 0.4297], ["O", 0.059, 0.9952, 0.4675], ["Si", 0.9437, 0.9561, 0.4239], ["Si", 0.3154, 0.5328, 0.8282], ["Mg", 0.3091, 0.0676, 0.5727], ["Si", 0.0758, 0.0415, 0.7769], ["Si", 0.7385, 0.2276, 0.5811], ["Mg", 0.3332, 0.6013, 0.7127], ["O", 0.6298, 0.3122, 0.4647], ["O", 0.5894, 0.6923, 0.6334], ["O", 0.5221, 0.3872, 0.2063], ["O", 0.288, 0.7044, 0.5078], ["Si", 0.656, 0.4689, 0.4523], ["O", 0.4041, 0.9925, 0.2875], ["Si", 0.376, 0.2611, 0.2275], ["O", 0.5931, 0.2681, 0.6698], ["O", 0.6308, 0.9557, 0.7926], ["O", 0.5381, 0.9845, 0.7031], ["O", 0.269, 0.3993, 0.2989], ["Si", 0.226, 0.478, 0.3409], ["O", 0.7852, 0.2098, 0.7159], ["Si", 0.0521, 0.5098, 0.7914], ["O", 0.3496, 0.0318, 0.6433], ["O", 0.3264, 0.0975, 0.2109], ["O", 0.7554, 0.9744, 0.6739], ["O", 0.7386, 0.6569, 0.7823], ["Si", 0.0609, 0.4009, 0.5927], ["O", 0.3879, 0.259, 0.6093], ["O", 0.6675, 0.108, 0.622], ["O", 0.3667, 0.1776, 0.8792], ["Si", 0.4762, 0.73, 0.6087], ["O", 0.9989, 0.7937, 0.8778], ["Si", 0.0241, 0.1127, 0.5944], ["O", 0.8873, 0.4074, 0.286], ["Si", 0.2877, 0.566, 0.5251], ["O", 0.1234, 0.4566, 0.5376], ["O", 0.7116, 0.1559, 0.5239], ["O", 0.9862, 0.0652, 0.3799], ["Si", 0.4799, 0.9385, 0.2486], ["Si", 0.0389, 0.562, 0.6815], ["Mg", 0.9453, 0.732, 0.742], ["O", 0.775, 0.5409, 0.4102], ["Mg", 0.2061, 0.8092, 0.7982], ["O", 0.8968, 0.3262, 0.5946], ["O", 0.9215, 0.8148, 0.3919], ["O", 0.5463, 0.0417, 0.2008], ["O", 0.5221, 0.7375, 0.7383], ["Mg", 0.4204, 0.3656, 0.8611], ["O", 0.5752, 0.9267, 0.4666], ["O", 0.2505, 0.2917, 0.2109], ["O", 0.1778, 0.2102, 0.7626], ["O", 0.7941, 0.9155, 0.4525], ["O", 0.3111, 0.4962, 0.3909], ["Si", 0.9387, 0.5738, 0.2815], ["O", 0.1444, 0.9581, 0.2899], ["O", 0.2534, 0.3902, 0.8627], ["O", 0.3705, 0.5738, 0.5784], ["O", 0.374, 0.2225, 0.2871], ["O", 0.6949, 0.5637, 0.5028], ["Mg", 0.3111, 0.8634, 0.6797], ["O", 0.4751, 0.6345, 0.8428], ["O", 0.7641, 0.6175, 0.5987], ["Si", 0.9415, 0.3022, 0.3041], ["O", 0.016, 0.0488, 0.6503], ["O", 0.6057, 0.929, 0.2756], ["O", 0.3403, 0.8144, 0.7519], ["Mg", 0.0865, 0.2651, 0.8228], ["O", 0.8244, 0.589, 0.2463], ["Si", 0.0598, 0.93, 0.5216], ["O", 0.7112, 0.4094, 0.7577], ["O", 0.4717, 0.4039, 0.7807], ["O", 0.6553, 0.5241, 0.6851], ["O", 0.6345, 0.4563, 0.8511], ["Si", 0.7259, 0.9881, 0.3178], ["O", 0.93, 0.9904, 0.7449], ["Si", 0.4311, 0.5355, 0.4322], ["Si", 0.5984, 0.2159, 0.5131], ["O", 0.2875, 0.4638, 0.7715], ["Mg", 0.7202, 0.9732, 0.5251], ["Si", 0.6946, 0.0826, 0.6798], ["O", 0.0055, 0.6302, 0.7944], ["O", 0.9011, 0.8082, 0.5337], ["Si", 0.2324, 0.6468, 0.2556], ["Si", 0.6377, 0.8651, 0.4274], ["O", 0.1177, 0.2879, 0.6039], ["Si", 0.9306, 0.6675, 0.3946], ["O", 0.5507, 0.1629, 0.8142], ["O", 0.0933, 0.7263, 0.6876], ["Mg", 0.7193, 0.1817, 0.7849], ["Mg", 0.4311, 0.8972, 0.5142], ["O", 0.8082, 0.1559, 0.3207], ["Si", 0.7094, 0.6569, 0.6478], ["O", 0.839, 0.7875, 0.68], ["O", 0.1215, 0.0655, 0.5619], ["Mg", 0.1024, 0.6886, 0.498], ["O", 0.3761, 0.7367, 0.6508], ["Mg", 0.0011, 0.9485, 0.329], ["O", 0.1071, 0.9144, 0.7697], ["Si", 0.4411, 0.0873, 0.858], ["O", 0.6521, 0.3075, 0.5657], ["O", 0.8831, 0.0649, 0.5663], ["O", 0.3516, 0.5037, 0.4857], ["Si", 0.3002, 0.0525, 0.2731], ["O", 0.9464, 0.6428, 0.335], ["Mg", 0.1679, 0.0075, 0.8752], ["O", 0.0191, 0.2681, 0.2579], ["O", 0.9596, 0.3475, 0.8095], ["Si", 0.8848, 0.9549, 0.6867], ["O", 0.3382, 0.4342, 0.6877], ["O", 0.4446, 0.0837, 0.5199], ["O", 0.089, 0.6537, 0.2526], ["O", 0.5074, 0.4435, 0.4299], ["H", 0.8551, 0.6169, 0.2123], ["H", 0.7888, 0.8722, 0.2656], ["H", 0.4854, 0.0768, 0.1898], ["H", 0.6077, 0.4217, 0.2255], ["H", 0.0052, 0.7433, 0.9068], ["H", 0.6216, 0.0897, 0.8956], ["H", 0.7083, 0.5274, 0.8713], ["H", 0.9835, 0.7309, 0.8493]]}, "definitions": "The barrier for holes is the channel's valence edge less the insulator's, and that for electrons is the insulator's conduction edge less the channel's. By our own rule, the glass's valence edge passes over one filled level for every 20 anions, which in oxides usually puts it 0.2 to 0.7 eV under the highest, and with nitrogen can put it further. Its conduction edge passes over up to as many empty levels that are spread over fewer than ten atoms.", "run_times": ["r²SCAN and HSE06 on the channel in our DFT code, 2 runs (3 to 12 atoms): 8 to 30 s each on 16 vCPUs (AMD EPYC, Intel Xeon).", "melt, quench and vibrations of the glass with PET-MAD, 6 runs (119 atoms): 2,478 to 2,575 s each on 4 vCPUs (AMD EPYC).", "r²SCAN relaxation of the glass in our DFT code, 6 runs (119 atoms): 84 to 289 s each on 16 vCPUs (AMD EPYC).", "levels of the glass in our DFT code, once with HSE06 and twice with dielectric-dependent PBE0, 6 runs (119 atoms): 257 to 471 s each on 16 vCPUs (AMD EPYC, Intel Xeon).", "melt and quench of the film with PET-MAD, 16 runs (147 atoms): 1,114 to 2,959 s each on 4 vCPUs (AMD EPYC, Intel Xeon).", "relaxation of the sheet on the film with PET-MAD and D3, 16 runs (183 atoms): 528 to 905 s each on 4 vCPUs (AMD EPYC).", "r²SCAN+rVV10 relaxation of the stack in our DFT code, 16 runs (183 atoms): 61 to 139 s each on 16 vCPUs (AMD EPYC)."]}